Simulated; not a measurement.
{"formula": "Yb2Sn", "space_group": "P6_3/mmc", "property": "surface energy and work function", "of": {"face": "(1 0 -1 0)", "termination": "YbSn, with 2 Yb at 1.54 Å beneath it as cut"}, "method": {"name": "r²SCAN on a slab", "program": "dft", "known_error": "In our r²SCAN tests, work functions were 0.2 eV too low on average and up to 0.7 (37 faces of 16 crystals), and five elements' mean surface energies within 21% of measurement; compounds' are untested."}, "notes": ["The surface stress is rough: in our test on one face of a metal, it went from 0.8 to 1.9 N/m with the mesh and the thickness.", "The cut breaks 22.0 Yb–Sn (3.07 to 3.52 Å) and 11.0 Yb–Yb (3.52 Å) bonds per nm², for the two new faces together.", "The slab is bare and stoichiometric. A learned potential (PET-OMat) chose its cut and starting positions, from which r²SCAN relaxed it. A reconstruction may have been missed, and no other thickness was tried.", "The values leave out spin–orbit coupling.", "The remaining notes are on the crystal's structure and ground state.", "r²SCAN binds trivalent Yb too weakly, by about 0.6 eV for each Yb atom beyond its usual error, and divalent YbCl₂ by 0.4, in our tests against measurement. It also puts Yb's filled 4f levels too high, which narrows the gap of a compound of divalent Yb or closes it."], "caution": "The crystal's structure or ground state is in some doubt; see the notes after the results.", "values": {"surface_energy_J_per_m2": 1.08, "work_function_eV": 3.6, "tensile_surface_stress_averaged_over_directions_N_per_m": 1.3, "outer_atoms_move_out_from_slab_middle_A": {"Yb": 0.19, "Sn": -0.11}}, "structure": {"cell": {"a": 5.323, "c": 6.847}, "sites": [["Yb", "2a", 0, 0, 0], ["Yb", "2c", "1/3", "2/3", 0.25], ["Sn", "2d", "1/3", "2/3", 0.75]], "relaxed_in": "r²SCAN", "starting_structure": "a measured one from the Crystallography Open Database", "slab": {"atoms": 18, "thickness_A": 13.8, "surface_cell": {"a": 5.32, "b": 6.85, "gamma": 90.0}}}, "ground_state": {"method": "r²SCAN", "program": "dft", "energy_above_hull_meV_per_atom": 0, "magnetic_order": "none"}, "notes_on_the_results": {"notes": ["Another cut of this face gives 0.96 J/m².", "The remaining notes are on the crystal's structure and ground state.", "One compound that might be among its lowest competing phases, Yb₅Sn₃ (from the Materials Project, space group P6_3/mcm, with 16 atoms in its primitive cell), went uncalculated, so the energy above the hull may be too low.", "Learned potentials relaxed some other structures of this formula and put them higher, and DFT didn't calculate them, so one may still be lower.", "Spin–orbit coupling takes the ground state's density of states at the Fermi level from 0.73 to 7.49 per eV per atom. So large a change may come from a sharp peak, and is then unreliable."]}, "run_times": {"this_property": ["The learned potential PET-OMat, first guess at the structure, which DFT may not use (6 atoms): 16 s on 4 vCPUs (AMD EPYC).", "The learned potential PET-OMat, screening and relaxations of candidate slabs, 3 runs (at most 112 atoms): from 18 s (1 face) to 2.0 min (13 faces) on 16 vCPUs, summing to 3.0 min.", "r²SCAN relaxation in a fixed cell, 5 runs (cell with vacuum): from 9 s (12 atoms, 49 k-points, 5 steps) to 86 s (36 atoms, 24 k-points, 4 steps) on 16 vCPUs, summing to 3.3 min.", "r²SCAN single point, 6 runs: from 14 s (18 atoms, 88 k-points, cell with vacuum) to 54 s (36 atoms, 48 k-points, cell with vacuum) on 16 vCPUs, summing to 2.7 min.", "r²SCAN single point, 4 runs: from 23 s (6 atoms, 1,210 k-points) to 87 s (6 atoms, 1,200 k-points) on 4 vCPUs (Intel Xeon), summing to 4.2 min.", "Together these used 2.7 vCPU-hours.", "These runs were for 5 cuts of its faces together."]}}